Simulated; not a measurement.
{"formula": "Mn3Pd20P6", "space_group": "Fm-3m", "property": "shifts of the vibrations at Γ with pressure", "method": {"name": "harmonic modes at Γ, from force constants by displacements in r²SCAN, in cells with 2% less and more volume, with the shape and atoms relaxed, in the same magnetic order", "program": "The DFT code, with our own scripts for the modes and their slopes", "known_error": "In our only test on a metal, Sb, the slope was nearly twice the measured one, while in 14 insulators without moments, half of 62 measured slopes, all under 10 cm⁻¹ per GPa, were met within 0.4."}, "notes": ["A Grüneisen parameter is −d ln ν/d ln V, and a slope is that times the frequency over the bulk modulus, both at zero pressure and 0 K.", "Under 50 cm⁻¹ neither a Grüneisen parameter nor a slope counts as a value, since a small error in the forces can change them much.", "In our tests, two codes' Grüneisen parameters differed by up to 0.15 for lines above 170 cm⁻¹, and mostly by up to 0.4 for those from 90 to 150, and none under 90 was compared. For a line near 90 cm⁻¹ that pressure softens fast, they were −5.9 and −4.4.", "In our tests on 20 non-magnetic metals in r²SCAN, 1.5 times the k-points along each axis changed the highest line's Grüneisen parameter by 3% or less in 18, and by 10 and 14% in the other two.", "The magnetic order lowers the symmetry, and so splits some lines. Their means are given.", "The k-points can move a metal's low modes far: in our tests a denser mesh raised one by half in one metal, and made a large imaginary one real in another.", "The remaining notes are on the crystal's structure and ground state.", "r²SCAN can give a metal moments that are too large, or that the real one lacks, and can choose the wrong order."], "caution": "Some of these results are doubtful; see the notes after them.", "structure": {"cell": {"a": 11.998}, "sites": [["Mn", "4a", 0, 0, 0], ["Mn", "8c", 0.25, 0.25, 0.25], ["Pd", "32f", 0.3819, 0.3819, 0.3819], ["Pd", "48h", 0, 0.1713, 0.1713], ["P", "24e", 0.2649, 0, 0]], "relaxed_in": "r²SCAN", "starting_structure": "a calculated one from the Materials Project"}, "values": {"highest_mode_slope_cm-1_per_GPa": 4.5, "highest_mode_gruneisen_parameter": 1.91, "least_gruneisen_parameter_of_modes_from_50_cm-1": 1.6, "modes": [{"frequency_cm-1": 32, "symmetry": "T1g", "allowed_in": "neither Raman nor infrared", "gruneisen_parameter": null, "slope_cm-1_per_GPa": null, "kinetic_energy_and_motion": "Pd 98%"}, {"frequency_cm-1": 56, "symmetry": "Eu", "allowed_in": "neither Raman nor infrared", "gruneisen_parameter": 2.4, "slope_cm-1_per_GPa": 0.8, "kinetic_energy_and_motion": "Pd 100%"}, {"frequency_cm-1": 67, "symmetry": "T1u", "allowed_in": "infrared", "gruneisen_parameter": 4.0, "slope_cm-1_per_GPa": 1.6, "kinetic_energy_and_motion": "Pd 72%, Mn 26%"}, {"frequency_cm-1": 71, "symmetry": "T2g", "allowed_in": "Raman", "gruneisen_parameter": 2.3, "slope_cm-1_per_GPa": 1.0, "kinetic_energy_and_motion": "Pd 61%, Mn 38%"}, {"frequency_cm-1": 80, "symmetry": "T2u", "allowed_in": "neither Raman nor infrared", "gruneisen_parameter": 2.2, "slope_cm-1_per_GPa": 1.1, "kinetic_energy_and_motion": "Pd 98%"}, {"frequency_cm-1": 97, "symmetry": "A2u", "allowed_in": "neither Raman nor infrared", "gruneisen_parameter": 2.0, "slope_cm-1_per_GPa": 1.2, "kinetic_energy_and_motion": "Pd 100%"}, {"frequency_cm-1": 102, "symmetry": "T2g", "allowed_in": "Raman", "gruneisen_parameter": 2.4, "slope_cm-1_per_GPa": 1.5, "kinetic_energy_and_motion": "Pd 96%"}, {"frequency_cm-1": 104, "symmetry": "T1g", "allowed_in": "neither Raman nor infrared", "gruneisen_parameter": 2.2, "slope_cm-1_per_GPa": 1.4, "kinetic_energy_and_motion": "Pd 84%, P 16%"}, {"frequency_cm-1": 109, "symmetry": "T1u", "allowed_in": "infrared", "gruneisen_parameter": 2.1, "slope_cm-1_per_GPa": 1.4, "kinetic_energy_and_motion": "Pd 55%, Mn 41%"}, {"frequency_cm-1": 109, "symmetry": "Eu", "allowed_in": "neither Raman nor infrared", "gruneisen_parameter": 4.1, "slope_cm-1_per_GPa": 2.7, "kinetic_energy_and_motion": "Pd 100%"}, {"frequency_cm-1": 113, "symmetry": "T1u", "allowed_in": "infrared", "gruneisen_parameter": 2.3, "slope_cm-1_per_GPa": 1.6, "kinetic_energy_and_motion": "Mn 48%, Pd 47%"}, {"frequency_cm-1": 116, "symmetry": "Eg", "allowed_in": "Raman", "gruneisen_parameter": 1.7, "slope_cm-1_per_GPa": 1.2, "kinetic_energy_and_motion": "Pd 83%, P 17%"}, {"frequency_cm-1": 119, "symmetry": "T1g", "allowed_in": "neither Raman nor infrared", "gruneisen_parameter": 3.2, "slope_cm-1_per_GPa": 2.3, "kinetic_energy_and_motion": "Pd 97%"}, {"frequency_cm-1": 126, "symmetry": "A2u", "allowed_in": "neither Raman nor infrared", "gruneisen_parameter": 3.1, "slope_cm-1_per_GPa": 2.3, "kinetic_energy_and_motion": "Pd 100%"}, {"frequency_cm-1": 128, "symmetry": "A2g", "allowed_in": "neither Raman nor infrared", "gruneisen_parameter": 3.4, "slope_cm-1_per_GPa": 2.6, "kinetic_energy_and_motion": "Pd 100%"}, {"frequency_cm-1": 128, "symmetry": "T2u", "allowed_in": "neither Raman nor infrared", "gruneisen_parameter": 3.0, "slope_cm-1_per_GPa": 2.3, "kinetic_energy_and_motion": "Pd 95%"}, {"frequency_cm-1": 129, "symmetry": "T2g", "allowed_in": "Raman", "gruneisen_parameter": 3.8, "slope_cm-1_per_GPa": 2.9, "kinetic_energy_and_motion": "Mn 51%, Pd 49%"}, {"frequency_cm-1": 142, "symmetry": "T1u", "allowed_in": "infrared", "gruneisen_parameter": 2.8, "slope_cm-1_per_GPa": 2.4, "kinetic_energy_and_motion": "Mn 56%, Pd 41%"}, {"frequency_cm-1": 146, "symmetry": "A1g", "allowed_in": "Raman", "gruneisen_parameter": 1.6, "slope_cm-1_per_GPa": 1.4, "kinetic_energy_and_motion": "Pd 98%"}, {"frequency_cm-1": 151, "symmetry": "T1u", "allowed_in": "infrared", "gruneisen_parameter": 2.7, "slope_cm-1_per_GPa": 2.5, "kinetic_energy_and_motion": "Pd 74%, Mn 20%"}, {"frequency_cm-1": 160, "symmetry": "T2g", "allowed_in": "Raman", "gruneisen_parameter": 2.3, "slope_cm-1_per_GPa": 2.2, "kinetic_energy_and_motion": "Pd 93%"}, {"frequency_cm-1": 168, "symmetry": "T2u", "allowed_in": "neither Raman nor infrared", "gruneisen_parameter": 2.0, "slope_cm-1_per_GPa": 2.0, "kinetic_energy_and_motion": "Pd 94%"}, {"frequency_cm-1": 172, "symmetry": "Eg", "allowed_in": "Raman", "gruneisen_parameter": 2.59, "slope_cm-1_per_GPa": 2.7, "kinetic_energy_and_motion": "Pd 92%"}, {"frequency_cm-1": 174, "symmetry": "T1u", "allowed_in": "infrared", "gruneisen_parameter": 2.6, "slope_cm-1_per_GPa": 2.7, "kinetic_energy_and_motion": "Pd 95%"}, {"frequency_cm-1": 182, "symmetry": "T2g", "allowed_in": "Raman", "gruneisen_parameter": 2.81, "slope_cm-1_per_GPa": 3.0, "kinetic_energy_and_motion": "Pd 98%"}, {"frequency_cm-1": 190, "symmetry": "Eg", "allowed_in": "Raman", "gruneisen_parameter": 2.43, "slope_cm-1_per_GPa": 2.8, "kinetic_energy_and_motion": "Pd 100%"}, {"frequency_cm-1": 197, "symmetry": "A1g", "allowed_in": "Raman", "gruneisen_parameter": 2.44, "slope_cm-1_per_GPa": 2.9, "kinetic_energy_and_motion": "Pd 96%"}, {"frequency_cm-1": 280, "symmetry": "Eg", "allowed_in": "Raman", "gruneisen_parameter": 2.37, "slope_cm-1_per_GPa": 4.0, "kinetic_energy_and_motion": "P 75%, Pd 25%; stretches Pd–P"}, {"frequency_cm-1": 287, "symmetry": "T1u", "allowed_in": "infrared", "gruneisen_parameter": 2.41, "slope_cm-1_per_GPa": 4.1, "kinetic_energy_and_motion": "P 76%, Pd 24%; stretches Pd–P"}, {"frequency_cm-1": 317, "symmetry": "T1g", "allowed_in": "neither Raman nor infrared", "gruneisen_parameter": 2.69, "slope_cm-1_per_GPa": 5.1, "kinetic_energy_and_motion": "P 79%, Pd 21%; stretches Pd–P"}, {"frequency_cm-1": 332, "symmetry": "A1g", "allowed_in": "Raman", "gruneisen_parameter": 1.81, "slope_cm-1_per_GPa": 3.6, "kinetic_energy_and_motion": "P 93%; stretches Pd–P"}, {"frequency_cm-1": 336, "symmetry": "T2u", "allowed_in": "neither Raman nor infrared", "gruneisen_parameter": 2.4, "slope_cm-1_per_GPa": 4.8, "kinetic_energy_and_motion": "P 87%; stretches Pd–P"}, {"frequency_cm-1": 362, "symmetry": "T1u", "allowed_in": "infrared", "gruneisen_parameter": 2.0, "slope_cm-1_per_GPa": 4.3, "kinetic_energy_and_motion": "P 95%; stretches Pd–P"}, {"frequency_cm-1": 390, "symmetry": "T2g", "allowed_in": "Raman", "gruneisen_parameter": 1.91, "slope_cm-1_per_GPa": 4.5, "kinetic_energy_and_motion": "P 97%; stretches Pd–P"}], "bulk_modulus_GPa": 168}, "ground_state": {"method": "r²SCAN", "program": "dft", "energy_above_hull_meV_per_atom": 2, "magnetic_order": "ferrimagnetic", "kind_of_order_is_decided_in_this_method": false}, "notes_on_the_results": {"notes": ["If it's really a metal, free electrons largely hide the infrared lines.", "A separate calculation of its harmonic spectrum, by frozen waves, found no imaginary mode at its own wavevectors.", "The remaining notes are on the crystal's structure and ground state.", "The magnetic order is undecided, since the lowest states are too close to rank with confidence."]}, "run_times": {"this_property": ["r²SCAN relaxation in a fixed cell, 3 runs (29 atoms, 6×6×6 k-mesh, spin-polarised): from 75 s (3 steps) to 1.9 min (4 steps) on 16 vCPUs (AMD EPYC), summing to 5.0 min.", "r²SCAN finite-difference Γ-point phonons with their ground state, 3 runs (29 atoms, 6×6×6 k-mesh, spin-polarised): 88 min to 1.9 h each on 16 vCPUs (Intel Xeon), summing to 5.0 h.", "Together these used 81 vCPU-hours."]}}